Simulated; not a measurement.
{"formula": "InAlS3", "space_group": "Cmc2_1", "property": "infrared spectrum", "method": {"name": "r²SCAN+rVV10, from the harmonic vibrations at Γ and the Born charges, with the response to a field in r²SCAN", "program": "dft", "known_error": "In our tests of r²SCAN on 200 measured infrared and Raman lines of 41 crystals, half of the frequencies were within 1.6% and nine in ten within 7%, soft ones worst, but no intensity was compared with a measurement."}, "notes": ["By symmetry, the optical modes are 5A2, seen in Raman spectra alone; and 9A1 + 4B1 + 9B2, seen in both Raman and infrared spectra.", "Only a few kinds of bond are examined in naming a mode's motion, so it may also stretch others.", "The lines are at their harmonic, transverse frequencies. Stability away from Γ wasn't calculated. Intensities are areas, averaged over directions and for a mole of the formula as it's written. A relative one has the largest as 100, and is null where symmetry forbids the line. Brackets give the direction of the field that is absorbed. Only the main shares of the kinetic energy are given.", "The remaining notes are on the crystal's structure and ground state.", "The gap in r²SCAN+rVV10 is typically 20 to 30% too narrow, by our tests."], "caution": "Some of these results are doubtful; see the notes after them.", "values": {"infrared_active_lines": 22, "strongest_line_cm-1": 474, "its_intensity_km_per_mol": 548, "total_intensity_km_per_mol": 2152, "highest_polar_longitudinal_frequency_cm-1": 524, "lines": [{"frequency_cm-1": 46, "symmetry": "A2", "relative_intensity": null, "raman_active": true, "kinetic_energy": "In 64%, S 28%"}, {"frequency_cm-1": 63, "symmetry": "B2 (∥ b)", "relative_intensity": 0, "raman_active": true, "kinetic_energy": "In 42%, S 42%, Al 16%"}, {"frequency_cm-1": 90, "symmetry": "A1 (∥ c)", "relative_intensity": 0, "raman_active": true, "kinetic_energy": "In 40%, S 38%, Al 23%"}, {"frequency_cm-1": 108, "symmetry": "A1 (∥ c)", "relative_intensity": 2, "raman_active": true, "kinetic_energy": "In 50%, S 36%"}, {"frequency_cm-1": 120, "symmetry": "A2", "relative_intensity": null, "raman_active": true, "kinetic_energy": "S 43%, Al 39%, In 18%"}, {"frequency_cm-1": 124, "symmetry": "B1 (∥ a)", "relative_intensity": 4, "raman_active": true, "kinetic_energy": "S 35%, In 32%, Al 32%"}, {"frequency_cm-1": 126, "symmetry": "B2 (∥ b)", "relative_intensity": 2, "raman_active": true, "kinetic_energy": "S 41%, Al 30%, In 29%"}, {"frequency_cm-1": 134, "symmetry": "A1 (∥ c)", "relative_intensity": 13, "raman_active": true, "kinetic_energy": "S 61%, In 26%"}, {"frequency_cm-1": 165, "symmetry": "B2 (∥ b)", "relative_intensity": 5, "raman_active": true, "kinetic_energy": "In 48%, S 48%"}, {"frequency_cm-1": 176, "symmetry": "B1 (∥ a)", "relative_intensity": 17, "raman_active": true, "kinetic_energy": "S 94%"}, {"frequency_cm-1": 183, "symmetry": "A1 (∥ c)", "relative_intensity": 6, "raman_active": true, "kinetic_energy": "S 94%"}, {"frequency_cm-1": 188, "symmetry": "A2", "relative_intensity": null, "raman_active": true, "kinetic_energy": "S 98%"}, {"frequency_cm-1": 209, "symmetry": "B2 (∥ b)", "relative_intensity": 0, "raman_active": true, "kinetic_energy": "S 90%"}, {"frequency_cm-1": 228, "symmetry": "A1 (∥ c)", "relative_intensity": 35, "raman_active": true, "kinetic_energy": "S 77%, In 20%"}, {"frequency_cm-1": 261, "symmetry": "B2 (∥ b)", "relative_intensity": 9, "raman_active": true, "kinetic_energy": "S 80%, In 17%"}, {"frequency_cm-1": 265, "symmetry": "B1 (∥ a)", "relative_intensity": 50, "raman_active": true, "kinetic_energy": "S 81%, In 17%"}, {"frequency_cm-1": 267, "symmetry": "A2", "relative_intensity": null, "raman_active": true, "kinetic_energy": "S 82%, In 17%"}, {"frequency_cm-1": 295, "symmetry": "A1 (∥ c)", "relative_intensity": 18, "raman_active": true, "kinetic_energy": "S 79%"}, {"frequency_cm-1": 305, "symmetry": "B2 (∥ b)", "relative_intensity": 0, "raman_active": true, "kinetic_energy": "S 86%"}, {"frequency_cm-1": 340, "symmetry": "A1 (∥ c)", "relative_intensity": 0, "raman_active": true, "kinetic_energy": "S 90%"}, {"frequency_cm-1": 342, "symmetry": "B2 (∥ b)", "relative_intensity": 6, "raman_active": true, "kinetic_energy": "S 92%"}, {"frequency_cm-1": 409, "symmetry": "A2", "relative_intensity": null, "raman_active": true, "kinetic_energy": "Al 51%, S 49%", "motion": "stretches Al–S"}, {"frequency_cm-1": 409, "symmetry": "B1 (∥ a)", "relative_intensity": 81, "raman_active": true, "kinetic_energy": "Al 51%, S 49%", "motion": "stretches Al–S"}, {"frequency_cm-1": 410, "symmetry": "B2 (∥ b)", "relative_intensity": 43, "raman_active": true, "kinetic_energy": "Al 54%, S 45%", "motion": "stretches Al–S"}, {"frequency_cm-1": 428, "symmetry": "A1 (∥ c)", "relative_intensity": 0, "raman_active": true, "kinetic_energy": "Al 54%, S 45%", "motion": "stretches Al–S"}, {"frequency_cm-1": 474, "symmetry": "A1 (∥ c)", "relative_intensity": 100, "raman_active": true, "kinetic_energy": "Al 61%, S 39%", "motion": "stretches Al–S"}, {"frequency_cm-1": 484, "symmetry": "B2 (∥ b)", "relative_intensity": 0, "raman_active": true, "kinetic_energy": "Al 63%, S 36%", "motion": "stretches Al–S"}]}, "structure": {"cell": {"a": 3.763, "b": 19.274, "c": 6.139}, "sites": [["In", "4a", 0, 0.1665, 0], ["Al", "4a", 0, 0.3857, 0.0603], ["S", "4a", 0, 0.065, 0.7016], ["S", "4a", 0, 0.2808, 0.2391], ["S", "4a", 0, 0.3949, 0.6996]], "relaxed_in": "r²SCAN+rVV10", "starting_structure": "a calculated one from the Alexandria database"}, "ground_state": {"method": "r²SCAN+rVV10", "program": "dft", "energy_above_hull_meV_per_atom": 3, "magnetic_order": "none"}, "notes_on_the_results": {"notes": ["The second strongest line, at 409 cm⁻¹, is 81% as strong as the strongest, so a small error could make them change places.", "The Born charges, as means over directions and each element's atoms, are 3.36 for In, 2.48 for Al and −1.95 for S. A line's dipole needn't follow from the mean Born charges, since their principal values run from 2.50 to 3.81 for In, from 1.54 to 3.17 for Al and from −2.83 to −0.95 for S."]}, "run_times": {"this_property": ["r²SCAN+rVV10 finite-difference Γ-point phonons with their ground state (10 atoms, 60 k-points): 45 s on 16 vCPUs (AMD EPYC).", "r²SCAN DFPT permittivity and Born charges with their ground state (10 atoms, 60 k-points, further k-points of its own for the field's response): 11 s on 16 vCPUs (AMD EPYC).", "Together these used 15 vCPU-minutes."]}}